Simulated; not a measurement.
{"material": "amorphous SiO₂/largely crystalline HfO₂ with an oxide layer of 75% Lu and 25% Ti", "family": "dipole layers between amorphous silica and largely crystalline hafnia", "design": {"dopant": "Lu", "codopant": "Ti", "share": 25}, "added_cations_1e14_per_cm2": {"Lu": 5.44, "Ti": 1.81}, "method": "Learned potentials made this structure. NEP89 quenched the two films, and PET-MAD relaxed them, and then, with every mass set to 25 u, melted the middle of the stack at 5000 K, held it at 3200 K for 4.5 ps, cooled it to 1400 K in 9 ps and then to 100 K, and relaxed it. r²SCAN at 500 eV (PAW, Γ point, dipole correction) then relaxed it for up to 12 steps, towards 0.12 eV/Å. Atoms tagged 0 stayed where the potentials put them, and those tagged 2 moved as one body. The undoped stacks' and crystalline oxides' values were calculated beforehand in the DFT code, with the same PAW files. A threshold shift is the vacuum step of a blank, which is the same stack with a layer of HfO₂, less this stack's.", "check_against_measurements": "This method missed its check: for six elements, differences between mean shifts were 0.32 V off, where 0.25 was allowed and predicting no change gives 0.44. That supports a large change's direction, and not its size. The other quantities are unchecked. No measured shift was compared for Lu. Measured with Ti alone, in other stacks: about +0.25 V for 1 nm of its oxide (Maeng et al., Applied Physics Letters 96, 082905, 2010).", "limits": "There is no silicon channel, gate metal or fixed charge, and the layer was put at the interface by hand. The potentials have no explicit long-range electrostatics. PET-MAD's energies favour large dipoles more than r²SCAN's do, so it probably exaggerates differences between layers. The slab's free faces can set its gap. The melt's height is fixed by an assumed volume for each oxide, which the added thickness mostly repeats.", "note": "This is one small glass. Its step scatters from glass to glass by 0.6 to 1.2 V, depending on the layer, so only the mean of many is a prediction. A state's shares are as the DFT code divides it among the atoms, and another division would give other shares.", "zero_of_the_shifts": "The blank only adds HfO₂ to HfO₂, which should shift nothing, yet its vacuum step lies 0.26 ± 0.05 V from that of the stack with no layer, for an unknown cause. So the zero of these shifts is unsure by about that much, and those from the blank were mostly more negative than the measured ones. This layer's mean shift is negative from the blank and positive from the stack with no layer, so the calculation doesn't show which way it moves a threshold.", "threshold_shift_of_all_cells_V": {"mean": -0.221, "standard_error": 0.071, "cells": 128, "mean_from_the_stack_with_no_layer": 0.044}, "r2SCAN": {"vacuum_step_hafnia_less_silica_eV": -1.548, "slab_gap_eV": 3.127, "highest_filled_state_shares": {"Si": 0.02, "O": 0.9, "Hf": 0.01, "Ti": 0.0, "Lu": 0.07}, "lowest_empty_state_shares": {"Si": 0.0, "O": 0.22, "Hf": 0.05, "Ti": 0.71, "Lu": 0.02}, "threshold_shift_V": 0.697, "largest_force_left_eV_per_angstrom": 0.057, "dopants": {"Lu": {"effective_coordination_number": 5.12, "oxygen_bond_angstrom": 2.214, "share_of_its_oxygens_on_Si": 0.38, "share_of_its_oxygens_on_Hf": 0.79}, "Ti": {"effective_coordination_number": 4.85, "oxygen_bond_angstrom": 1.89, "share_of_its_oxygens_on_Si": 0.0, "share_of_its_oxygens_on_Hf": 1.0}}, "Si_O_Si_bridges": 42, "oxygens_on_one_Si": 12, "O_O_bonds": 0}, "structure_from_the_learned_potentials": {"cell_angstrom": [10.5, 10.5, 29.0], "elements": "Si O Si O O O O O O Si O O O O Si Si O Si O Si O O O O Si O Si Si O O Si O O Si Si Si O O O Si O Si O O O Si Si Si Si O O O O O O O O O O O Si Si O O Si O O Si O O O O O O O Hf Hf O O Hf O O O Hf O O Hf O Hf O O Hf O Hf O O Hf Hf O O Hf O O Hf O O O O Hf Hf Hf O O O O O Hf O Hf O O O O O O O O Hf Hf O O O Hf Hf Hf O O O O O O Hf Hf O O Ti O Ti O Lu Lu O O Lu O O O O O O Lu O Lu O Lu", "tags": "000101000011010100011110011110011111011001010010000110010001110111100011112121111121212121212111112212112121222211122122222112111221221212221222111111111111111111111", "positions_angstrom": [[9.522, 5.212, 6.593], [1.116, 10.161, 7.804], [8.882, 2.516, 6.586], [2.08, 10.006, 12.173], [2.77, 6.05, 5.76], [8.431, 2.888, 13.081], [8.828, 3.955, 5.809], [6.67, 3.954, 9.159], [2.35, 8.626, 5.878], [1.227, 9.735, 6.214], [10.224, 8.443, 12.951], [6.466, 5.964, 11.404], [7.623, 1.512, 6.319], [4.916, 7.94, 10.505], [9.323, 7.994, 6.533], [3.329, 4.42, 9.339], [2.025, 3.406, 5.498], [4.542, 7.228, 9.044], [2.175, 1.933, 7.549], [3.035, 0.42, 11.284], [8.802, 1.541, 10.614], [0.792, 1.827, 9.702], [6.404, 0.872, 17.743], [5.944, 7.46, 8.225], [6.15, 8.318, 6.845], [4.577, 0.12, 11.688], [8.027, 6.01, 11.054], [9.664, 7.931, 9.629], [2.821, 0.254, 9.662], [8.635, 5.38, 7.961], [1.447, 2.0, 6.092], [7.156, 10.128, 10.917], [6.149, 2.08, 11.062], [9.888, 5.945, 16.303], [9.367, 1.984, 12.109], [1.433, 2.778, 10.884], [1.71, 0.561, 5.371], [4.246, 3.123, 9.609], [6.441, 8.021, 13.052], [3.375, 7.465, 6.329], [9.518, 6.581, 5.75], [6.104, 0.607, 11.764], [7.717, 8.217, 6.425], [4.163, 5.751, 9.637], [3.365, 7.484, 7.954], [2.111, 4.739, 6.474], [10.401, 7.004, 12.224], [8.258, 4.146, 8.936], [6.875, 0.624, 7.485], [3.033, 4.495, 7.77], [9.944, 7.774, 8.039], [1.005, 5.939, 15.972], [0.219, 2.926, 11.959], [5.924, 9.937, 6.937], [8.842, 2.826, 8.184], [9.598, 9.5, 10.098], [4.935, 7.755, 5.874], [0.576, 4.932, 6.973], [10.242, 9.147, 5.844], [0.242, 7.224, 10.613], [8.417, 0.086, 9.953], [5.776, 2.678, 9.597], [5.98, 1.523, 8.478], [8.239, 7.251, 10.01], [5.479, 7.198, 11.92], [8.695, 4.642, 10.42], [9.34, 4.632, 15.481], [1.67, 0.915, 8.701], [10.326, 1.927, 6.214], [8.086, 10.448, 8.33], [1.99, 4.168, 10.247], [0.919, 5.989, 12.88], [10.209, 0.508, 17.844], [9.684, 0.553, 12.812], [1.363, 4.609, 23.625], [0.928, 10.208, 13.808], [8.368, 6.054, 22.095], [4.695, 9.83, 16.278], [1.366, 1.003, 19.802], [7.171, 2.708, 18.011], [8.894, 6.344, 12.377], [1.403, 6.283, 19.822], [6.611, 2.218, 21.619], [0.223, 2.393, 18.681], [1.356, 2.165, 23.562], [3.525, 1.748, 17.895], [3.112, 3.461, 23.201], [1.765, 3.666, 19.386], [6.613, 3.468, 23.205], [1.29, 1.47, 14.538], [4.866, 9.859, 23.621], [3.611, 2.733, 19.568], [10.11, 7.461, 21.604], [1.687, 5.213, 17.96], [8.854, 2.886, 18.965], [0.867, 3.413, 17.066], [10.046, 7.324, 19.432], [3.108, 7.863, 19.593], [6.616, 10.188, 21.808], [8.369, 9.866, 23.619], [4.633, 0.134, 18.272], [3.116, 4.932, 21.809], [8.884, 7.218, 16.073], [6.728, 7.692, 19.458], [10.112, 10.187, 21.798], [4.675, 1.035, 20.051], [3.111, 2.211, 21.613], [5.479, 3.598, 19.311], [4.866, 0.802, 22.099], [10.116, 8.715, 23.187], [1.364, 0.799, 22.086], [10.104, 2.215, 21.608], [2.124, 8.653, 14.806], [2.8, 4.421, 14.551], [8.295, 6.401, 19.989], [8.364, 2.173, 23.571], [4.866, 6.05, 22.098], [6.542, 5.297, 14.587], [3.117, 8.713, 23.191], [6.626, 7.466, 21.613], [3.119, 7.459, 21.609], [3.118, 10.184, 21.801], [4.86, 4.611, 23.629], [4.949, 8.853, 19.364], [2.842, 7.01, 17.816], [1.365, 7.418, 23.557], [6.223, 6.808, 17.746], [3.308, 8.389, 16.299], [9.109, 9.283, 16.786], [8.375, 7.422, 23.57], [6.615, 4.939, 21.816], [1.224, 8.788, 20.042], [8.364, 0.806, 22.093], [1.365, 6.045, 22.091], [7.64, 3.636, 14.729], [4.859, 2.168, 23.575], [7.908, 2.192, 16.167], [4.871, 7.419, 23.568], [8.365, 4.616, 23.626], [10.114, 4.932, 21.805], [4.783, 6.275, 19.899], [6.621, 8.716, 23.197], [10.111, 3.462, 23.197], [1.367, 9.859, 23.612], [6.411, 4.314, 17.079], [1.08, 9.996, 18.704], [7.401, 9.329, 15.529], [5.258, 5.2, 18.341], [9.899, 9.817, 15.136], [4.681, 4.423, 15.404], [8.288, 9.385, 13.402], [6.686, 0.475, 13.278], [0.195, 8.46, 17.788], [2.601, 6.479, 13.908], [4.209, 6.615, 12.684], [4.366, 6.898, 15.517], [8.309, 8.717, 18.798], [5.745, 2.724, 14.816], [10.088, 5.785, 17.975], [2.779, 9.543, 18.093], [6.521, 7.255, 15.305], [3.72, 4.623, 17.548], [0.958, 3.49, 14.901], [2.652, 1.989, 11.595], [6.243, 0.727, 15.422]]}, "structure_after_r2SCAN": {"cell_angstrom": [10.5, 10.5, 29.0], "elements": "Si O Si O O O O O O Si O O O O Si Si O Si O Si O O O O Si O Si Si O O Si O O Si Si Si O O O Si O Si O O O Si Si Si Si O O O O O O O O O O O Si Si O O Si O O Si O O O O O O O Hf Hf O O Hf O O O Hf O O Hf O Hf O O Hf O Hf O O Hf Hf O O Hf O O Hf O O O O Hf Hf Hf O O O O O Hf O Hf O O O O O O O O Hf Hf O O O Hf Hf Hf O O O O O O Hf Hf O O Ti O Ti O Lu Lu O O Lu O O O O O O Lu O Lu O Lu", "tags": "000101000011010100011110011110011111011001010010000110010001110111100011112121111121212121212111112212112121222211122122222112111221221212221222111111111111111111111", "positions_angstrom": [[9.522, 5.212, 6.593], [1.116, 10.161, 7.804], [8.882, 2.516, 6.586], [2.074, 9.951, 12.068], [2.77, 6.05, 5.76], [8.429, 2.795, 12.989], [8.828, 3.955, 5.809], [6.67, 3.954, 9.159], [2.35, 8.626, 5.878], [1.227, 9.735, 6.214], [10.249, 8.341, 12.848], [6.355, 5.94, 11.295], [7.623, 1.512, 6.319], [4.844, 7.982, 10.475], [9.323, 7.994, 6.533], [3.333, 4.417, 9.334], [2.025, 3.406, 5.498], [4.542, 7.228, 9.044], [2.175, 1.933, 7.549], [3.045, 0.401, 11.242], [8.787, 1.535, 10.529], [0.791, 1.812, 9.71], [6.264, 0.735, 17.543], [5.944, 7.46, 8.225], [6.15, 8.318, 6.845], [4.576, 0.102, 11.665], [7.916, 6.029, 10.988], [9.617, 7.906, 9.607], [2.856, 0.276, 9.621], [8.635, 5.38, 7.961], [1.447, 2.0, 6.092], [7.13, 10.096, 10.833], [6.149, 2.072, 11.043], [9.733, 5.868, 16.014], [9.364, 1.908, 12.023], [1.452, 2.759, 10.879], [1.71, 0.561, 5.371], [4.245, 3.12, 9.597], [6.289, 7.968, 12.964], [3.375, 7.465, 6.329], [9.518, 6.581, 5.75], [6.103, 0.58, 11.69], [7.717, 8.217, 6.425], [4.167, 5.749, 9.627], [3.365, 7.484, 7.954], [2.111, 4.739, 6.474], [10.293, 6.893, 12.145], [8.258, 4.146, 8.936], [6.875, 0.624, 7.485], [3.033, 4.495, 7.77], [9.944, 7.774, 8.039], [0.851, 5.858, 15.69], [0.225, 2.868, 11.961], [5.924, 9.937, 6.937], [8.842, 2.826, 8.184], [9.596, 9.466, 10.1], [4.935, 7.755, 5.874], [0.576, 4.932, 6.973], [10.242, 9.147, 5.844], [0.156, 7.103, 10.548], [8.423, 0.056, 9.927], [5.774, 2.681, 9.584], [5.98, 1.523, 8.478], [8.158, 7.275, 9.958], [5.357, 7.151, 11.842], [8.664, 4.669, 10.422], [9.172, 4.551, 15.228], [1.67, 0.915, 8.701], [10.326, 1.927, 6.214], [8.086, 10.448, 8.33], [1.996, 4.154, 10.252], [0.715, 5.765, 12.761], [10.026, 0.379, 17.579], [9.667, 0.444, 12.64], [1.178, 4.467, 23.309], [0.876, 10.118, 13.667], [8.183, 5.912, 21.779], [4.581, 9.689, 16.028], [1.205, 0.894, 19.487], [6.987, 2.583, 17.806], [8.723, 6.414, 12.339], [1.226, 6.149, 19.519], [6.426, 2.077, 21.303], [0.043, 2.268, 18.342], [1.172, 2.024, 23.246], [3.359, 1.591, 17.58], [2.927, 3.32, 22.885], [1.573, 3.532, 19.069], [6.428, 3.326, 22.89], [1.228, 1.372, 14.395], [4.681, 9.718, 23.306], [3.406, 2.59, 19.238], [9.925, 7.319, 21.288], [1.513, 5.078, 17.649], [8.693, 2.774, 18.7], [0.664, 3.306, 16.743], [9.87, 7.194, 19.133], [2.934, 7.725, 19.298], [6.431, 10.046, 21.492], [8.184, 9.724, 23.304], [4.478, -0.005, 18.009], [2.931, 4.79, 21.494], [8.733, 7.136, 15.788], [6.563, 7.554, 19.162], [9.928, 10.046, 21.482], [4.49, 0.916, 19.755], [2.926, 2.069, 21.298], [5.274, 3.468, 19.032], [4.681, 0.661, 21.784], [9.931, 8.573, 22.872], [1.179, 0.658, 21.771], [9.92, 2.073, 21.292], [2.013, 8.532, 14.612], [2.637, 4.312, 14.275], [8.115, 6.261, 19.677], [8.179, 2.031, 23.255], [4.681, 5.909, 21.782], [6.406, 5.192, 14.363], [2.932, 8.572, 22.876], [6.441, 7.325, 21.297], [2.935, 7.318, 21.293], [2.933, 10.042, 21.485], [4.675, 4.47, 23.314], [4.782, 8.709, 19.082], [2.683, 6.861, 17.536], [1.181, 7.276, 23.241], [6.059, 6.674, 17.453], [3.212, 8.248, 16.07], [8.95, 9.22, 16.567], [8.191, 7.281, 23.254], [6.43, 4.797, 21.5], [1.059, 8.666, 19.766], [8.179, 0.665, 21.777], [1.18, 5.904, 21.775], [7.487, 3.532, 14.557], [4.674, 2.027, 23.259], [7.741, 2.079, 15.978], [4.686, 7.277, 23.252], [8.18, 4.475, 23.31], [9.93, 4.791, 21.49], [4.606, 6.136, 19.594], [6.436, 8.574, 22.882], [9.926, 3.321, 22.881], [1.182, 9.718, 23.296], [6.246, 4.174, 16.818], [0.923, 9.863, 18.428], [7.275, 9.24, 15.341], [5.072, 5.062, 18.039], [9.782, 9.738, 14.937], [4.525, 4.307, 15.103], [8.257, 9.264, 13.263], [6.732, 0.413, 13.17], [0.03, 8.341, 17.529], [2.42, 6.38, 13.727], [4.066, 6.522, 12.525], [4.217, 6.735, 15.288], [8.139, 8.602, 18.552], [5.594, 2.598, 14.575], [9.921, 5.682, 17.677], [2.627, 9.397, 17.832], [6.386, 7.153, 15.106], [3.534, 4.461, 17.255], [0.772, 3.41, 14.528], [2.664, 1.965, 11.592], [6.099, 0.618, 15.229]]}, "run_times": ["melt and quench of 2 cells with the learned potential PET-MAD, 64 runs (165 atoms): 2,186 to 5,502 s each on 4 vCPUs (AMD EPYC, Intel Xeon).", "r²SCAN relaxation, 128 runs (165 atoms): 105 to 862 s each on 16 vCPUs (AMD EPYC, Intel Xeon).", "HSE06 single point, 4 runs (165 atoms): 472 to 562 s each on 16 vCPUs (AMD EPYC)."]}